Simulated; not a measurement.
{"formula": "Co2Ni2Pt7", "space_group": "P-1", "property": "relaxed structure and formation energy", "method": {"name": "r²SCAN", "program": "our DFT code", "known_error": "On magnetic metals in our tests, it missed measured formation enthalpies by 0.08 eV per atom and volumes by 2% on average. Its competing phases and elements may have used any of our builds. Put on one zero, their energies agreed within 0.13 meV per atom in nine of ten, but about one magnetic run in fifty ended in another state."}, "notes": ["A learned potential took the relaxation's first steps, and DFT finished it. No distortion of lower symmetry was looked for, except any that an order of spins or orbitals brings, so the crystal may be unstable against one.", "The values with spin–orbit coupling rest on a further run, with no atom moved and the spins started along c. All the others leave it out. In our tests on six compounds, our DFT code and VASP differed by 0.01 eV per atom on average in the coupling's effect on the formation energy.", "The hull is built from a list of measured and predicted phases of these elements, in the same method. Most of those were relaxed by a learned potential and then loosely by DFT, which in a few left the potential's cell as it was.", "In our tests the cohesive energies of 22 transition metals missed by 0.4 eV per atom on average, and a compound carries its elements' errors in proportion.", "The states at the Fermi level are averaged over about 0.1 eV.", "A label such as Pt1 counts that element's sites, in the structure's order.", "The formation energy is relative to ferromagnetic fcc Co (lower in r²SCAN than its usual form), ferromagnetic fcc Ni and fcc Pt.", "Our list of phases has no other structure of this formula, so none was compared.", "r²SCAN puts the magnetic metals Cr, Fe and Co too low in energy beside many of their compounds, so one that has been made can seem unstable, most of all where that element is among its competing phases. In our tests, the formation energies of CoSb, Co₂P, Zr₂Co, HfCo₂, FeGe, FeSi and Cr₃Si lay about 0.1 to 0.2 eV per atom above measured ones, but those of Pt's alloys with Cr or Fe (CrPt₃, FePt, FePt₃ and Fe₃Pt) lay about as far below.", "r²SCAN can give a metal moments that are too large, or that the real one lacks, and can choose the wrong order."], "structure": {"cell": {"a": 4.649, "b": 6.082, "c": 6.085, "alpha": 107.71, "beta": 105.15, "gamma": 98.59}, "sites": [["Co", "2i", 0.36, 0.2772, 0.4567], ["Ni", "2i", 0.4559, 0.0914, 0.8199], ["Pt", "1a", 0, 0, 0], ["Pt", "2i", 0.1103, 0.8319, 0.3745], ["Pt", "2i", 0.1952, 0.6482, 0.7286], ["Pt", "2i", 0.2787, 0.4627, 0.1002]], "relaxed_in": "r²SCAN", "before_relaxation": {"source": "a calculated one from the Alexandria database", "space_group": "P-1", "cell": {"a": 4.681, "b": 6.111, "c": 6.116, "alpha": 107.62, "beta": 105.05, "gamma": 98.34}, "sites": [["Co", "2i", 0.3632, 0.2785, 0.4574], ["Ni", "2i", 0.4555, 0.0914, 0.8179], ["Pt", "1a", 0, 0, 0], ["Pt", "2i", 0.1064, 0.8318, 0.3715], ["Pt", "2i", 0.1934, 0.6461, 0.7253], ["Pt", "2i", 0.279, 0.461, 0.1008]]}}, "values": {"formation_energy_eV_per_atom": -0.112, "energy_above_hull_meV_per_atom": 29, "cohesive_energy_eV_per_atom": 5.43, "band_gap_eV": 0.0, "states_at_fermi_level_per_eV_per_atom": 0.79, "unenhanced_sommerfeld_coefficient_mJ_per_K2_per_mol_of_atoms": 1.86, "density_g_per_cm3": 17.35, "volume_Å3_per_atom": 13.93, "magnetic_order": "ferromagnetic", "kind_of_order_is_decided_in_this_method": true, "net_moment_μB_per_formula_unit": 8.53, "formation_energy_with_spin_orbit_eV_per_atom": -0.101, "band_gap_with_spin_orbit_eV": 0.0, "states_at_fermi_level_with_spin_orbit_per_eV_per_atom": 0.85, "dimensions_of_bonding": 3, "is_polar": false, "nearest_neighbours_Å": {"Ni–Pt": 2.6, "Co–Pt": 2.61}, "neighbours": {"Co": "9 Pt at 2.61 to 2.73 Å, 1 Co at 2.65 Å and 2 Ni at 2.74 and 2.76 Å [cuboctahedron]", "Ni": "9 Pt at 2.60 to 2.76 Å, 1 Ni at 2.71 Å and 2 Co at 2.74 and 2.76 Å [cuboctahedron]", "Pt1": "4 Ni at 2.69 Å, 2 Co at 2.69 Å and 6 Pt (2 at 2.71 and 4 at 2.73 Å) [cuboctahedron]", "Pt2": "3 Ni (1 at 2.60, 1 at 2.64 and 1 at 2.76 Å), 3 Co (1 at 2.62, 1 at 2.67 and 1 at 2.73 Å) and 6 Pt at 2.67 to 2.85 Å [cuboctahedron]", "Pt3": "2 Ni at 2.61 and 2.64 Å, 3 Co (1 at 2.65, 1 at 2.70 and 1 at 2.71 Å) and 7 Pt at 2.67 to 2.85 Å [cuboctahedron]", "Pt4": "2 Co at 2.61 and 2.70 Å, 2 Ni at 2.65 and 2.76 Å and 8 Pt at 2.67 to 2.82 Å [cuboctahedron]"}, "lowest_mixture_of_other_formulas": [{"formula": "CoPt2", "space_group": "I4/mmm", "share_of_atoms": 0.409, "formation_energy_eV_per_atom": -0.152, "structure_is_from": "Alexandria"}, {"formula": "CoNi2Pt6", "space_group": "Fmmm", "share_of_atoms": 0.409, "formation_energy_eV_per_atom": -0.136, "structure_is_by_analogy": true}, {"formula": "NiPt", "space_group": "P4/mmm", "share_of_atoms": 0.182, "formation_energy_eV_per_atom": -0.132, "structure_is_from": "the Materials Project"}], "energy_above_that_mixture_meV_per_atom": 29}, "run_times": {"relaxation_and_ground_state": ["The learned potential PET-OMat, first guess at the structure, which DFT may not use (11 atoms): 7 s on 4 vCPUs (AMD EPYC).", "Our DFT code, r²SCAN single point (11 atoms, 80 k-points, spin-polarised): 49 s on 4 vCPUs (Intel Xeon).", "Our DFT code, r²SCAN single point, 42 runs: from 9 s (11 atoms, 240 k-points, light settings) to 5.0 min (22 atoms, 320 k-points, spin-polarised) on 16 vCPUs, summing to 47 min.", "Our DFT code, r²SCAN relaxation, 3 runs (spin-polarised, 5 steps): from 77 s (22 atoms, 140 k-points) to 6.9 min (22 atoms, 144 k-points) on 16 vCPUs, summing to 11 min.", "Our DFT code, r²SCAN single point with band energies, 2 runs (11 atoms, 616 k-points, bands at 402 k-points, spin-polarised): 88 to 91 s each on 16 vCPUs (AMD EPYC).", "Our DFT code, r²SCAN single point with density of states (11 atoms, 128 k-points, 1,024-point k-mesh for the density of states, spin-polarised): 34 s on 16 vCPUs (AMD EPYC).", "Our DFT code, r²SCAN+SOC single point with density of states (11 atoms, 128 k-points, 1,024-point k-mesh for the density of states): 5.2 min on 16 vCPUs (AMD EPYC).", "Together these used 18 vCPU-hours."]}}